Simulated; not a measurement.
{"formula": "TaNbSe4", "space_group": "P-6m2", "property": "band gap and magnetic moments under pressure", "method": {"name": "r²SCAN+rVV10, from cells of slightly less and more volume with the shape and atoms relaxed, at 0 K", "program": "dft", "known_error": "In our tests of r²SCAN on nine mostly stiff crystals without moments, the gap's dE/d ln V was on average 1.0 eV from the measured one and its dE/dP 7 meV per GPa, though a soft crystal's error per GPa can be many times that, and those tests say nothing of a magnet's slopes."}, "notes": ["Its molecules, chains or layers are only weakly bound to one another, so the modulus, and any slope per GPa, is rough.", "The remaining notes are on the crystal's structure and ground state.", "r²SCAN+rVV10 can choose the wrong magnetic order, or give one to a crystal that really has none."], "caution": "Some of these results are doubtful; see the notes after them.", "values": {"gap_slope_with_pressure_meV_per_GPa": -27.2, "gap_slope_with_log_volume_eV": 0.91, "least_direct_gap_slope_with_log_volume_eV": 1.19, "log_moment_slope_with_log_volume": 0.95, "hydrostatic_bulk_modulus_GPa": 33.4}, "structure": {"cell": {"a": 3.461, "c": 12.892}, "sites": [["Ta", "1a", 0, 0, 0], ["Nb", "1b", 0, 0, 0.5], ["Se", "2h", "1/3", "2/3", 0.129], ["Se", "2i", "2/3", "1/3", 0.3704]], "relaxed_in": "r²SCAN+rVV10", "starting_structure": "a guess, made by putting other elements into another crystal's structure, and relaxing or resizing it with learned potentials"}, "ground_state": {"method": "r²SCAN+rVV10", "program": "dft", "energy_above_hull_meV_per_atom": 0, "band_gap_eV": 0.1, "band_gap_with_spin_orbit_eV": 0.0, "magnetic_order": "antiferromagnetic"}, "notes_on_the_results": {"notes": ["With 1% less and more volume (steps of 0.01 in ln V), and the shape and atoms relaxed, in the same magnetic order, the pressure changes by +0.35 and −0.32 GPa, which is a bulk modulus of 33.4 GPa. Each 1% of volume changes a by 0.12% and c by 0.76%.", "The r²SCAN+rVV10 gap changes by −9 meV when squeezed and by +9 meV when stretched, so dE/d ln V is 0.91 eV and dE/dP is −27.2 meV per GPa.", "The least direct gap changes by −12 meV when squeezed and by +12 meV when stretched, so its dE/d ln V is 1.19 eV and its dE/dP is −35.5 meV per GPa.", "The integral of the spin density's size, which is 0.24 μB per atom, changes by −0.99% when squeezed and by +0.91% when stretched, so d ln m/d ln V is 0.95.", "A slope of under 1 eV in the volume is within the method's error, so even its sign is unsure.", "Spin–orbit coupling closes the gap in r²SCAN+rVV10, so these values, which leave it out, may be far off.", "The remaining notes are on the crystal's structure and ground state.", "In its magnetic order, a distortion shifts atoms by up to 0.01 Å, which is averaged out in the structure that is given.", "Calculated moments can open a gap as narrow as this crystal's in one that is really a metal, as r²SCAN's do in TaSe₂, though a real gap may also be wider."]}, "run_times": {"this_property": ["r²SCAN+rVV10 relaxation in a fixed cell, 7 runs (24 atoms, 84 k-points, spin-polarised): from 57 s (1 step) to 2.4 min (4 steps) on 16 vCPUs (AMD EPYC), summing to 11 min.", "r²SCAN+rVV10 single point with band energies, 3 runs (24 atoms, 84 k-points, bands at 102 k-points, spin-polarised): 2.3 to 2.5 min each on 16 vCPUs (AMD EPYC), summing to 7.2 min.", "Together these used 4.9 vCPU-hours."]}}